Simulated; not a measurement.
{"formula": "CaMg2(PO4)2", "space_group": "P-3", "property": "spin–orbit splittings at the band edges", "method": {"name": "r²SCAN with spin–orbit coupling", "program": "dft", "known_error": "In our tests on 11 semiconductors with no atom heavier than tellurium, r²SCAN's split-off energies were typically 5% under the measured ones (in Carrier and Wei, arXiv:cond-mat/0403409), while its gaps are usually too narrow, and its spin splittings have had only one test against measurement (Sakano et al., arXiv:1205.3005)."}, "notes": ["The bands, and so the gap, were made self-consistent with spin–orbit coupling, with no atom moved.", "The crystal has an inversion, which with time reversal keeps every level twofold, so no band's spins are split.", "The remaining notes are on the crystal's structure and ground state.", "The gap in r²SCAN is typically 20 to 30% too narrow, by our tests."], "structure": {"cell": {"a": 5.152, "c": 7.576}, "sites": [["Ca", "1a", 0, 0, 0], ["Mg", "2d", "1/3", "2/3", 0.2958], ["P", "2d", "1/3", "2/3", 0.7439], ["O", "2d", "1/3", "2/3", 0.5448], ["O", "6g", 0.0411, 0.3946, 0.8137]], "relaxed_in": "r²SCAN", "starting_structure": "a calculated one, made by putting other elements into a structure from the Materials Project or the Crystallography Open Database and relaxing it with the learned potential PET-OMat"}, "values": {"r²SCAN_gap_without_the_coupling_eV": 5.67, "r²SCAN_gap_with_the_coupling_eV": 5.66, "valence_top_at": "Γ", "conduction_bottom_at": "Γ", "valence_spin_splitting_meV": 0, "valence_spin_splitting_coefficient_α_eV_Å": 0, "conduction_spin_splitting_meV": 0, "conduction_spin_splitting_coefficient_α_eV_Å": 0}, "ground_state": {"method": "r²SCAN", "program": "dft", "energy_above_hull_meV_per_atom": 26, "magnetic_order": "none"}, "notes_on_the_results": {"notes": ["Without the coupling, neither edge is a threefold level that lies clear of the other bands, so no split-off energy is given."]}, "run_times": {"this_property": ["r²SCAN+SOC single point with band energies (13 atoms, 75 k-points, with a search for the band edges over many further k-points): 8 s on 16 vCPUs (AMD EPYC)."]}}